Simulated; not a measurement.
{"formula": "Cs2BiTe3", "space_group": "Cmcm", "property": "electric field gradients and quadrupole couplings", "method": {"name": "r²SCAN+rVV10", "program": "dft", "known_error": "In our tests on 74 crystals, 83 quadrupole couplings of various elements lay typically 10% from the measured ones, and within 25% four times in five, though small ones can be far off."}, "notes": ["The gradients are for atoms at rest. Vzz is the tensor's principal value of largest size. A coupling is the size of eQVzz/h, for the isotope's tabulated quadrupole moment Q (Stone, IAEA, INDC(NDS)-0833, 2021, and for Bi arXiv:2503.19488). A site's number counts its element's sites in the structure's order. The gradients are calculated with harder PAW data than usual, which can change the gradients at elements other than Bi by about a tenth.", "Spin–orbit coupling is left out, which can move the gradients at and beside Bi and Te. In our tests it moved some heavy elements' by next to nothing, and Bi's in Bi₂Se₃ by over half."], "caution": "Some of these results are doubtful; see the notes after them.", "structure": {"cell": {"a": 14.965, "b": 10.821, "c": 6.788}, "sites": [["Cs", "8g", 0.1421, 0.1711, 0.25], ["Bi", "4c", 0, 0.6023, 0.25], ["Te", "4c", 0, 0.8654, 0.25], ["Te", "8e", 0.3389, 0, 0]], "relaxed_in": "r²SCAN+rVV10", "starting_structure": "a calculated one from the Alexandria database"}, "values": {"sites": {"Cs": {"Vzz_1e21_V_per_m2": 5.14, "asymmetry": 0.1, "isotope": "133Cs", "quadrupole_coupling_size_MHz": 0.427, "highest_NQR_line_MHz": 0.091}, "Bi": {"Vzz_1e21_V_per_m2": -31.8, "asymmetry": 0.74, "Vzz_axis": "along b (towards a neighbouring Te)", "isotope": "209Bi", "quadrupole_coupling_size_MHz": 324, "highest_NQR_line_MHz": 51.5}, "Te1": {"Vzz_1e21_V_per_m2": 40.3, "asymmetry": 0.18}, "Te2": {"Vzz_1e21_V_per_m2": 32.7, "asymmetry": 0.88}}}, "ground_state": {"method": "r²SCAN+rVV10", "program": "dft", "energy_above_hull_meV_per_atom": 89, "magnetic_order": "none"}, "notes_on_the_results": {"notes": ["At Bi, a coarser mesh of k-points changes the gradient by 15%.", "By Löwdin's projections, Bi's p orbital along the axis of Vzz holds 0.89 electrons, and the two across it 0.85 each on average. These counts move charge from anions to cations, so they compare only between sites with like neighbours, and to about 0.03 electron. In our tests an imbalance of under 0.2 electron followed the gradient poorly.", "At Cs, Te1 and Te2, a coarser mesh of k-points may change the gradient by up to a quarter, or by 0.04 × 10²¹ V/m² where it is small.", "Where the asymmetry is near 1, Vzz's sign and axis say little.", "The remaining notes are on the crystal's structure and ground state.", "Learned potentials relaxed some other structures of this formula and put them higher, and DFT didn't calculate them, so one may still be lower."]}, "run_times": {"this_property": ["r²SCAN+rVV10 single point with electric field gradients, 2 runs (12 atoms, 800 eV cutoff): 78 s (192 k-points) and 97 s (336 k-points) on 16 vCPUs (Intel Xeon).", "r²SCAN+rVV10 single point (12 atoms, 192 k-points): 2.0 min on 16 vCPUs (Intel Xeon).", "Together these used 78 vCPU-minutes."]}}